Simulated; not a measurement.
{"formula": "Mo2Rh9Ir", "space_group": "P-1", "property": "electric field gradients and quadrupole couplings", "method": {"name": "r²SCAN", "program": "dft", "known_error": "These runs use's own PAW data, which differ from the ground state's."}, "notes": ["The gradients are for atoms at rest. Vzz is the tensor's principal value of largest size. A coupling is the size of eQVzz/h, for the isotope's tabulated quadrupole moment Q (Stone, IAEA, INDC(NDS)-0833, 2021). A site's number counts its element's sites in the structure's order.", "Spin–orbit coupling is left out, which can move the gradients at and beside Ir. In our tests it moved some heavy elements' by next to nothing, and Bi's in Bi₂Se₃ by over half."], "caution": "Some of these results are doubtful; see the notes after them.", "structure": {"cell": {"a": 4.684, "b": 6.054, "c": 6.058, "alpha": 84.29, "beta": 82.81, "gamma": 82.73}, "sites": [["Mo", "2i", 0.2498, 0.5929, 0.9085], ["Rh", "1a", 0, 0, 0], ["Rh", "2i", 0.0011, 0.3327, 0.6734], ["Rh", "2i", 0.2494, 0.9152, 0.5834], ["Rh", "2i", 0.2512, 0.2587, 0.2413], ["Rh", "2i", 0.4963, 0.825, 0.1687], ["Ir", "1h", 0.5, 0.5, 0.5]], "relaxed_in": "r²SCAN", "starting_structure": "a calculated one from the Alexandria database"}, "values": {"sites": {"Mo": {"Vzz_1e21_V_per_m2": 1.88, "asymmetry": 0.74, "isotope": "95Mo", "quadrupole_coupling_size_MHz": 1.0, "highest_NQR_line_MHz": 0.277}, "Rh1": {"Vzz_1e21_V_per_m2": 1.82, "asymmetry": 0.28}, "Rh2": {"Vzz_1e21_V_per_m2": 1.36, "asymmetry": 0.87}, "Rh3": {"Vzz_1e21_V_per_m2": 1.58, "asymmetry": 0.53}, "Rh4": {"Vzz_1e21_V_per_m2": 1.21, "asymmetry": 0.54}, "Rh5": {"Vzz_1e21_V_per_m2": 1.1, "asymmetry": 0.9}, "Ir": {"Vzz_1e21_V_per_m2": 2.47, "asymmetry": 0.19, "Vzz_axis": "at 69° to its shortest bond (to Rh)", "isotope": "191Ir", "quadrupole_coupling_size_MHz": 48.7, "highest_NQR_line_MHz": 24.5}}}, "ground_state": {"method": "r²SCAN", "program": "dft", "energy_above_hull_meV_per_atom": 86, "magnetic_order": "none"}, "notes_on_the_results": {"notes": ["At Ir, a coarser mesh of k-points changes the gradient by 6%.", "By Löwdin's projections in the DFT code, Ir's d orbitals hold 7.83 electrons, and dxy + dx²−y² − (dxz + dyz)/2 − dz² is +0.02, with z along the axis of Vzz. These counts move charge from anions to cations, so they compare only between sites with like neighbours, and to about 0.03 electron. A positive imbalance makes Vzz more positive, but uneven p orbitals, which aren't counted, often outweigh it.", "The gradient at Ir is less sure than the known error says.", "At Mo, Rh1, Rh2, Rh3, Rh4 and Rh5, a coarser mesh of k-points may change the gradient by up to a quarter, or by 0.04 × 10²¹ V/m² where it is small.", "Where the asymmetry is near 1, Vzz's sign and axis say little."]}, "run_times": {"this_property": ["r²SCAN single point with electric field gradients (12 atoms, 1,215 k-points): 1.7 min on 16 vCPUs (Intel Xeon).", "r²SCAN single point with electric field gradients on a coarser k-mesh as a check (12 atoms, 528 k-points): 99 s on 4 vCPUs (Intel Xeon).", "r²SCAN single point (12 atoms, 528 k-points): 43 s on 16 vCPUs (Intel Xeon).", "Together these used 46 vCPU-minutes."]}}